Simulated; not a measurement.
{"formula": "Ba2BiFeSe5", "space_group": "Pnma", "property": "vacancy", "of": {"defect": "Bi vacancy", "charge": 0}, "method": {"name": "r²SCAN+rVV10 supercell, relaxed in a fixed cell", "program": "dft", "known_error": "In 25 pure metals the vacancy's energy was 0.3 eV from the measured one on average and up to 1.1 eV off, and five vacancies other than O's in compounds with a gap were 0.2 to 1.1 eV too low; no alloy or metallic compound was checked, and of magnetic compounds only two oxides, whose O vacancies were 0.3 and 0.9 eV too high."}, "notes": ["It is in an antiferromagnetic supercell of 72 atoms that repeats every 9.2 Å.", "In the compound the chemical potential of Bi is at most its element's, and wherever it is lower, the vacancy costs less by as much.", "Only the neutral defect was calculated, though in a crystal with a gap a charged one may cost less.", "The values leave out spin–orbit coupling.", "The remaining notes are on the crystal's structure and ground state.", "Without a U, the gap in r²SCAN+rVV10 of a compound with moments on an open d shell can be several times too narrow.", "r²SCAN+rVV10 can choose the wrong magnetic order, or give one to a crystal that really has none."], "values": {"formation_energy_with_its_atom_put_in_its_element_eV": 2.51, "the_same_with_no_atom_moved_eV": 3.64, "element_as": "rhombohedral Bi (space group R-3m)", "change_of_net_moment_muB": 1.0}, "structure": {"cell": {"a": 12.631, "b": 9.175, "c": 9.185}, "sites": [["Ba", "8d", 0.1761, 0.0089, 0.1157], ["Bi", "4c", 0.4793, 0.25, 0.9724], ["Fe", "4c", 0.4022, 0.25, 0.3293], ["Se", "4c", 0.0052, 0.25, 0.961], ["Se", "4c", 0.2199, 0.25, 0.3857], ["Se", "4c", 0.2802, 0.25, 0.8709], ["Se", "8d", 0.0585, 0.5386, 0.6851]], "relaxed_in": "r²SCAN+rVV10", "starting_structure": "a calculated one from the Materials Cloud three-dimensional crystals database, as copied in the data set Massive Atomic Diversity"}, "ground_state": {"method": "r²SCAN+rVV10", "program": "dft", "energy_above_hull_meV_per_atom": 0, "magnetic_order": "antiferromagnetic"}, "notes_on_the_results": {"notes": ["A magnetic order or a slight distortion makes its Bi atoms unlike, and this is the cheapest that was calculated.", "Relaxing moves the nearest atoms: 5 Se by between 1.70 Å inwards and 0.61 Å outwards. The distances that shorten by 0.4 Å or more, to under 3.6 Å, are 1 Se–Se from 4.03 to 2.37 Å, 2 Se–Se from 3.75 to 3.29 Å and 1 Se–Se from 3.88 to 3.42 Å.", "The crystal's gap in r²SCAN+rVV10 is 1.11 eV, and the vacancy leaves 1.0 empty states in it, about 0.6 eV above the valence band.", "A learned potential (PET-OMat) gave DFT its first guesses. It also pushed the atoms around this vacancy to look for other minima, and the lowest that it reached in that way led DFT to the form that counts. Such a search can miss a still lower one. 16 further starting structures for DFT had a new bond between two of the vacancy's anions, or one anion moved into the empty site. Those gave no clearly lower form. Also relaxed: another Bi from a pushed guess, at the same energy (its largest move is Se's 1.82 Å and its shortest new contact is Se–Se at 2.37 Å); Bi from a starting structure with an anion in the empty site, 0.15 eV higher (its largest move is Se's 2.41 Å, its shortest new contact is Se–Se at 2.39 Å and its highest filled level lies about 0.5 eV above the valence band); another Bi from a starting structure with an anion in the empty site, 0.15 eV higher (its largest move is Se's 2.41 Å, its shortest new contact is Se–Se at 2.39 Å and its highest filled level lies about 0.5 eV above the valence band); another Bi from a starting structure with an anion in the empty site, 0.54 eV higher; Bi from a starting structure with an anion in the empty site, 0.54 eV higher; another Bi from a starting structure with an anion in the empty site, 0.61 eV higher; Bi from its first guess, 0.68 eV higher; another Bi from its first guess, 0.71 eV higher; another Bi from a starting structure with bonded anions, 0.85 eV higher; Bi from a starting structure with bonded anions, 0.89 eV higher; Bi from a starting structure with an anion in the empty site, 2.13 eV higher; another Bi from a starting structure with an anion in the empty site, 2.14 eV higher."]}, "run_times": {"this_property": ["The learned potential PET-OMat, relaxations of a supercell with a vacancy (71 atoms, 2 defect positions): 75 s on 16 vCPUs (AMD EPYC).", "r²SCAN+rVV10 relaxation in a fixed cell, 23 runs (2 k-points, spin-polarised): from 68 s (72 atoms, 6 steps) to 2.8 min (71 atoms, 12 steps) on 16 vCPUs (AMD EPYC), summing to 45 min.", "r²SCAN+rVV10 single point, 15 runs (spin-polarised): from 25 s (72 atoms, 2 k-points) to 2.7 min (71 atoms, 12 k-points) on 16 vCPUs (AMD EPYC), summing to 15 min.", "Together these used 16 vCPU-hours.", "Its runs, timed or not, include those on the perfect crystal, but not any shared ones behind its element's energy."]}}